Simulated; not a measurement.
{"title": "CF₃I breaking its C–I bond, on bare InP(110)", "sort": "an etchant's dissociation", "process": "chemical etching, by neutral molecules or atoms in a vacuum, with no ions, light or solvent", "equation": "the surface + CF₃I(g) → CF₃ (on 1 In) + I (on 1 P)", "notation": "A star marks an atom that is bound to the rest of the solid, a dot a dangling bond, and (g) one molecule or atom in the gas.", "surface": "bare InP(110).", "molecules": ["CF₃I, trifluoroiodomethane"], "series": [{"series": "A molecule breaks one of its bonds on a bare surface (the surface: bare InP(110))", "what_changes": "the etchant", "here": "CF₃I"}, {"series": "A molecule breaks one of its bonds on a bare surface (the etchant: CF₃I)", "what_changes": "the surface and its site", "here": "bare InP(110)"}], "method": {"slab": "The slab was cut from the bulk crystal, with 5 atomic layers and a bare, relaxed back. The lowest 2 are held. For this record DFT relaxed all but the 24 held atoms of the slab's 60 (In₃₀P₃₀), in a periodic cell of 12.49 by 11.77 Å at 90° (1.47 nm²) that is 25 Å high.", "dft": "Plane-wave PAW DFT, with a cutoff of 570 eV (around which the plane waves fade out), a 2×2 mesh of k-points shifted from Γ by 0.5 and 0.5 of a step, Gaussian smearing of 0.01 eV and a dipole correction. Each gas is one molecule in a box, at the same cutoff. Structures were converged on r²SCAN+rVV10's own forces, to 0.03 eV/Å unless a doubt says otherwise, by our optimiser, in which a learned potential only chooses the next point. Each energy is then a single point with a search for lower electronic states, magnetic ones included. The values in HSE06-D3(BJ), rev-vdW-DF2, RPBE and ωB97M-V are such single points on r²SCAN+rVV10's structures, and not those methods' own minima or saddles. RPBE has no dispersion term, so can put a state that dispersion binds, as it does a large adsorbed molecule, far too high.", "search": "Paths were searched with the potential PET-MAD (PET-MAD-S 1.6, learned from r²SCAN without spin), with D3(BJ) added. From 4 choices of reacting atoms it relaxed 97 poses with the bonds half made, tried to climb from 17 of them to saddles, and drove the bonds from 10 other starts, and found 12 paths, repeats included. The choices were of these sorts: with only I drawn to In; with I drawn to In and C to P; with I drawn to In and C to In. 4 of the lowest paths were then tried in DFT. The record gives one that runs downhill from the gas if there is one, and otherwise the lowest, preferring those without side reactions. Each saddle has a negative curvature in DFT, and was followed down on both sides. A lower path, or another reaction altogether, may exist. Any barrier between the gas and the path's start wasn't searched for in DFT. Beside those counts, a second search from 40 new starts, with another learned potential, offered DFT no further path. The lowest product was sought from poses of the whole gas, and then by 435 relaxations in another learned potential, with the fragments set down at random sites or as in like cases' products. DFT relaxed 4 of the forms that those searches gave. The times that are listed leave out those searches' runs on the potentials.", "zero_point_terms": "They are harmonic, from the vibrations of 13 atoms at and around the reacting bonds, with all the others held.", "warnings": "The optimiser's points go through the program's interface for dynamics, which can warn of a trajectory's energy whenever the search jumps to an unrelated structure. A real change of electronic state at a given structure shows against its single point, and is then listed as a doubt."}, "known_errors": ["This sort of step hasn't been checked against measurements. Where 17 saddles from the same search were set against experiments, mostly for small molecules on silicon and metals, r²SCAN+rVV10's energy from the gas was off by 0.38 eV on average (70% of their mean size), and too low in 16.", "In a random 44 steps with a whole barrier, a harder search from another seed moved that by a mean 0.04 eV (3%), and lowered no highest saddle by over 0.05 eV, but in two it found only a barrier 0.3 or 0.5 eV (5 or 48%) higher. Of eight with a partial or stray path, it lowered one by 1.05 eV (75% of those barriers' mean). Of 11 with no barrier, it gave a saddle in one. ", "Energies are electronic ones, extrapolated to no smearing, with no zero-point, thermal or entropy terms and no spin–orbit coupling. They hold for this slab and coverage, and the slab's size wasn't varied for this case.", "The usual search tries only some starts, at nearby pairs of sites, so for a dissociation it can miss a much easier route, such as an attack from another side or by a farther atom."], "reacting_bonds": {"mechanism_searched": "One C–I bond parts. The halves were drawn towards open atoms of the surface, but are free to end anywhere, or to part further.", "site_and_mechanism": "with I drawn to In and C to In", "bonds_to_break": ["I65–C61"], "pairs_that_the_search_drew_together": ["In49–I65", "In51–C61"]}, "outcome": "One saddle was found on the path. The lowest product found with no other bond of the gas parted is CF₃ (on 1 P) + I (on 1 In).", "values": [{"quantity": "barrier", "definition": "The energy of the saddle less that of the path's start.", "eV": {"r²SCAN+rVV10": 0.94, "HSE06-D3(BJ)": 1.05, "rev-vdW-DF2": 0.85, "RPBE": 1.01, "ωB97M-V": 1.22}, "agreement": "The slab's 4 methods with dispersion span 0.37 eV, or 39% of r²SCAN+rVV10's value.", "zero_point_term_to_add_eV": {"r²SCAN+rVV10": -0.04}}, {"quantity": "saddle's energy from the gas", "definition": "The energy of the saddle less that of the reactants apart. It's negative where the saddle lies below the gas's level.", "eV": {"r²SCAN+rVV10": 0.28, "HSE06-D3(BJ)": 0.3, "rev-vdW-DF2": 0.25, "RPBE": 0.99, "ωB97M-V": 0.64}, "agreement": "The slab's 4 methods with dispersion agree on the sign, and span 0.39 eV, or 139% of r²SCAN+rVV10's value. RPBE, without dispersion, has the same sign as r²SCAN+rVV10.", "zero_point_term_to_add_eV": {"r²SCAN+rVV10": -0.03}}, {"quantity": "reverse barrier", "definition": "The energy of the saddle less that of the path's end.", "eV": {"r²SCAN+rVV10": 0.96, "HSE06-D3(BJ)": 1.1, "rev-vdW-DF2": 0.87, "RPBE": 0.88, "ωB97M-V": 1.37}, "agreement": "The slab's 4 methods with dispersion span 0.50 eV, or 52% of r²SCAN+rVV10's value.", "zero_point_term_to_add_eV": {"r²SCAN+rVV10": -0.02}}, {"quantity": "adsorption energy", "definition": "The energy of the path's start less that of the reactants apart. It's negative where the gas binds, before it reacts. Only places near the reacting sites were searched.", "eV": {"r²SCAN+rVV10": -0.66, "HSE06-D3(BJ)": -0.75, "rev-vdW-DF2": -0.59, "RPBE": -0.02, "ωB97M-V": -0.59}, "agreement": "The slab's 4 methods with dispersion agree on the sign, and span 0.16 eV, or 24% of r²SCAN+rVV10's value.", "zero_point_term_to_add_eV": {"r²SCAN+rVV10": 0.01}}, {"quantity": "reaction energy", "definition": "The energy of the path's end less that of the reactants apart. It's negative where the step releases energy. The product is the minimum in which this path ends, and may not be the lowest.", "eV": {"r²SCAN+rVV10": -0.68, "HSE06-D3(BJ)": -0.79, "rev-vdW-DF2": -0.61, "RPBE": 0.12, "ωB97M-V": -0.73}, "agreement": "The slab's 4 methods with dispersion agree on the sign, and span 0.18 eV, or 26% of r²SCAN+rVV10's value. RPBE, without dispersion, has the opposite sign to r²SCAN+rVV10.", "zero_point_term_to_add_eV": {"r²SCAN+rVV10": -0.01}}, {"quantity": "reaction energy to the lowest product found", "definition": "The energy of the same bond's splitting, to the lowest product of a separate search over sites and conformers, which a learned potential proposed and DFT relaxed. No path to that product was calculated. This case's series take this value. In it C61 is bonded to F63, F62, F64 and P55; I65 is bonded to In49.", "eV": {"r²SCAN+rVV10": -2.26, "HSE06-D3(BJ)": -2.39, "rev-vdW-DF2": -2.03, "RPBE": -1.29, "ωB97M-V": -2.4}, "agreement": "The slab's 4 methods with dispersion agree on the sign, and span 0.37 eV, or 16% of r²SCAN+rVV10's value. RPBE, without dispersion, has the same sign as r²SCAN+rVV10."}], "rate_constants": {"about": "log₁₀ of rates in s⁻¹ over one saddle at one site, by harmonic transition-state theory. Each takes its method's energies, and r²SCAN+rVV10's quantum vibrations of the atoms that the zero-point terms cover, with those under 50 cm⁻¹ raised to that. The spread is that of the methods with dispersion. It isn't the whole error, since tunnelling, other paths, anharmonic motion and the other atoms' entropy are left out. None is given where a barrier is too low for the theory, or from a molecule that the method binds by under 3kT. They haven't been checked against measurements, and aren't rates of growth or etching.", "tables": [{"of": "From the gas over the saddle. It's for a free site and an ideal gas at 1 Torr, and holds while adsorbed molecules mostly desorb again. None is given where they would mostly fill the site.", "rates": [{"celsius": 25, "log10_per_second": {"r²SCAN+rVV10": -3.7, "HSE06-D3(BJ)": null, "rev-vdW-DF2": -3.3, "RPBE": -15.8, "ωB97M-V": -9.8}}, {"celsius": 250, "log10_per_second": {"r²SCAN+rVV10": -1.4, "HSE06-D3(BJ)": -1.7, "rev-vdW-DF2": -1.2, "RPBE": -8.3, "ωB97M-V": -4.9}, "spread_in_decades": 3.7}, {"celsius": 600, "log10_per_second": {"r²SCAN+rVV10": 0.0, "HSE06-D3(BJ)": -0.1, "rev-vdW-DF2": 0.2, "RPBE": -4.1, "ωB97M-V": -2.0}, "spread_in_decades": 2.2}]}, {"of": "From the path's start over the saddle. The molecule can desorb instead, so this doesn't rank gases by how readily they react.", "rates": [{"celsius": 25, "log10_per_second": {"r²SCAN+rVV10": -2.9, "HSE06-D3(BJ)": -4.8, "rev-vdW-DF2": -1.2, "RPBE": null, "ωB97M-V": -7.6}, "spread_in_decades": 6.4}, {"celsius": 250, "log10_per_second": {"r²SCAN+rVV10": 3.8, "HSE06-D3(BJ)": 2.7, "rev-vdW-DF2": 4.7, "RPBE": null, "ωB97M-V": 1.1}, "spread_in_decades": 3.6}, {"celsius": 600, "log10_per_second": {"r²SCAN+rVV10": 7.4, "HSE06-D3(BJ)": 6.7, "rev-vdW-DF2": 7.9, "RPBE": null, "ωB97M-V": 5.7}, "spread_in_decades": 2.2}]}, {"of": "Backwards from the path's end over the saddle.", "rates": [{"celsius": 25, "log10_per_second": {"r²SCAN+rVV10": -3.2, "HSE06-D3(BJ)": -5.6, "rev-vdW-DF2": -1.7, "RPBE": -1.9, "ωB97M-V": -10.3}, "spread_in_decades": 8.6}, {"celsius": 250, "log10_per_second": {"r²SCAN+rVV10": 3.6, "HSE06-D3(BJ)": 2.3, "rev-vdW-DF2": 4.5, "RPBE": 4.4, "ωB97M-V": -0.4}, "spread_in_decades": 4.9}, {"celsius": 600, "log10_per_second": {"r²SCAN+rVV10": 7.3, "HSE06-D3(BJ)": 6.5, "rev-vdW-DF2": 7.8, "RPBE": 7.7, "ωB97M-V": 4.9}, "spread_in_decades": 2.9}]}]}, "states": {"about": "All of these are r²SCAN+rVV10's, unless a key names another method. An atom's number is its place in the cell, and a bonded neighbour is any atom within about 1.3 times the sum of the covalent radii, which at a saddle can be a mere contact. Energies count from the surface before the step, with any arriving gas far away. An imaginary wavenumber is from DFT's curvature along a direction that the optimiser's model gave, so its size is a lower limit. A slab's gap and edges are those of the whole thin slab at its k-points, surface states and underside included, so they aren't the material's own. Those points omit Γ, so they can overstate even the slab's gap, and serve only to compare states. Where a molecule has no bound empty level, its LUMO is a state of its box. The dipole is the whole cell's, and is positive where its positive end is on top.", "in_order": [{"state": "the surface before the step", "is": "a minimum", "bonded_neighbours_Å": {"In49": "P59 2.51, P55 2.51, P43 2.52", "In51": "P55 2.51, P57 2.51, P45 2.52"}, "bader_charges_e": {"In49": 0.87, "In51": 0.87}, "gap_eV": {"r²SCAN+rVV10": 1.87, "HSE06-D3(BJ)": 2.25}, "band_edges_from_the_vacuum_eV": {"r²SCAN+rVV10": {"highest_filled": -5.66, "lowest_empty": -3.79}, "HSE06-D3(BJ)": {"highest_filled": -5.86, "lowest_empty": -3.61}}, "dipole_e_Å": 0.0}, {"state": "the arriving gas", "is": "a molecule of CIF₃", "lengths_Å": {"I65–C61": 2.16}, "bonded_neighbours_Å": {"C61": "F64 1.33, F63 1.33, F62 1.33, I65 2.16", "I65": "C61 2.16"}, "bader_charges_e": {"C61": 1.86, "I65": 0.13}, "homo_lumo_gap_eV": {"r²SCAN+rVV10": 4.68, "HSE06-D3(BJ)": 5.56}}, {"state": "the path's start", "is": "a minimum", "energy_eV": -0.66, "lengths_Å": {"I65–C61": 2.22, "In49–I65": 4.81, "In51–C61": 3.81}, "bonded_neighbours_Å": {"In49": "P55 2.50, P59 2.51, P43 2.53", "In51": "P55 2.52, P45 2.53, P57 2.53, I65 3.28", "C61": "F64 1.33, F62 1.33, F63 1.33, I65 2.22", "I65": "C61 2.22, In51 3.28"}, "bader_charges_e": {"In49": 0.87, "In51": 0.91, "C61": 1.83, "I65": 0.12, "sum over the atoms from the gas": -0.05}, "gap_eV": {"r²SCAN+rVV10": 1.88, "HSE06-D3(BJ)": 2.26}, "dipole_e_Å": 0.02, "other_bonds_since_the_reactants": "In51–I65 formed"}, {"state": "the saddle", "is": "a saddle", "energy_eV": 0.28, "lengths_Å": {"I65–C61": 2.79, "In49–I65": 4.34, "In51–C61": 2.75}, "imaginary_wavenumber_per_cm": 151, "bonded_neighbours_Å": {"In49": "P55 2.49, P59 2.51, P43 2.54", "In51": "P55 2.53, P57 2.56, P45 2.61, I65 3.19", "C61": "F64 1.35, F62 1.36, F63 1.37", "I65": "P56 2.60, In51 3.19"}, "bader_charges_e": {"In49": 0.88, "In51": 1.01, "C61": 1.57, "I65": -0.03, "sum over the atoms from the gas": -0.5}, "gap_eV": {"r²SCAN+rVV10": 1.77, "HSE06-D3(BJ)": 2.17}, "dipole_e_Å": -0.4, "other_bonds_since_the_reactants": "P56–I65 formed"}, {"state": "the path's end", "is": "a minimum", "energy_eV": -0.68, "lengths_Å": {"I65–C61": 3.64, "In49–I65": 4.25, "In51–C61": 2.27}, "bonded_neighbours_Å": {"In49": "P55 2.49, P59 2.52, P43 2.54", "In51": "C61 2.27, P55 2.56, P57 2.57, P45 2.63", "C61": "F62 1.36, F63 1.36, F64 1.37, In51 2.27", "I65": "P56 2.44"}, "bader_charges_e": {"In49": 0.88, "In51": 1.02, "C61": 1.51, "I65": -0.09, "sum over the atoms from the gas": -0.65}, "gap_eV": {"r²SCAN+rVV10": 1.78, "HSE06-D3(BJ)": 2.2}, "dipole_e_Å": -0.35, "other_bonds_since_the_reactants": "P56–I65 formed"}]}, "structures": {"about": "Positions in Å of the reacting groups and the atoms that hold them, with the vacuum along +z. The minima and saddles are r²SCAN+rVV10's. The slab is periodic in its plane, so two bonded atoms may be printed a cell apart.", "the path's start": "P43 4.17 -1.47 12.48; P45 8.33 -1.47 12.44; In49 4.15 0.43 14.14; In51 8.27 0.30 14.24; P55 6.23 1.68 14.77; P56 6.28 -4.24 14.72; P57 10.37 1.61 14.80; P59 2.06 1.66 14.78; C61 8.58 -0.47 17.96; F62 9.90 -0.58 17.85; F63 8.24 0.79 17.68; F64 8.23 -0.74 19.21; I65 7.58 -1.89 16.58", "the saddle": "P43 4.17 -1.48 12.49; P45 8.33 -1.40 12.52; In49 4.17 0.42 14.17; In51 8.23 0.25 14.55; P55 6.19 1.72 14.82; P56 6.28 -4.43 14.50; P57 10.37 1.64 14.81; P59 2.07 1.65 14.79; C61 8.39 -0.33 17.23; F62 9.68 -0.75 17.32; F63 8.42 1.03 17.34; F64 7.77 -0.75 18.36; I65 7.01 -2.36 15.91", "the path's end": "P43 4.16 -1.46 12.51; P45 8.33 -1.39 12.62; In49 4.22 0.42 14.21; In51 8.37 0.25 14.67; P55 6.26 1.70 14.84; P56 6.17 -4.56 14.36; P57 10.42 1.78 14.76; P59 2.11 1.67 14.78; C61 8.69 -0.66 16.73; F62 9.10 -1.96 16.77; F63 9.66 0.04 17.37; F64 7.60 -0.59 17.54; I65 5.91 -2.95 16.18"}, "run_times": ["search for the step's paths with the learned potential PET-MAD and D3(BJ) (65 atoms): 457 s on 16 vCPUs (Intel Xeon).", "starts for a second search with the learned potential PET-MAD and D3(BJ) (65 atoms): 186 s on 8 vCPUs (AMD EPYC).", "searches for saddles and their ends with a learned potential, and not DFT (65 atoms): 64 s on one shared H100.", "r²SCAN+rVV10 relaxation, with the learned potential PET-MAD choosing the steps, 8 runs (60 to 65 atoms): 49 to 251 s each on 16 vCPUs (AMD EPYC, AMD EPYC 9755, Intel Xeon).", "r²SCAN+rVV10 single point, with a search for lower electronic states, 11 runs (60 to 65 atoms): 73 to 313 s each on 16 vCPUs (AMD EPYC, AMD EPYC 9755, Intel Xeon, Intel Xeon 6975P-C, Intel Xeon Platinum 8488C).", "r²SCAN+rVV10 relaxation of a molecule in the DFT code, with the learned potential PET-MAD choosing the steps (5 atoms): 33 s on 8 vCPUs (Intel Xeon).", "r²SCAN+rVV10 single point of a molecule in the DFT code, with a search for lower electronic states (5 atoms): 36 s on 8 vCPUs (Intel Xeon).", "r²SCAN+rVV10 search for saddles and their ends in the DFT code, with the learned potential PET-MAD choosing the steps (65 atoms): 1,969 s on 16 vCPUs (Intel Xeon).", "rev-vdW-DF2 single point, with a search for lower electronic states, 2 runs (60 to 65 atoms): 58 to 133 s each on 16 vCPUs (AMD EPYC, Intel Xeon 6975P-C).", "RPBE single point, with a search for lower electronic states, 2 runs (60 to 65 atoms): 44 to 105 s each on 16 vCPUs (AMD EPYC, AMD EPYC 9755).", "HSE06-D3(BJ) single point, with a search for lower electronic states, 2 runs (60 to 65 atoms): 23 to 26 s each on one H100.", "ωB97M-V single point, with a search for lower electronic states (65 atoms): 70 s on one H100.", "rev-vdW-DF2 single point of a molecule in the DFT code, with a search for lower electronic states (5 atoms): 27 s on 8 vCPUs (AMD EPYC).", "RPBE single point of a molecule in the DFT code, with a search for lower electronic states (5 atoms): 19 s on 8 vCPUs (AMD EPYC).", "HSE06-D3(BJ) single point of a molecule in the DFT code, with a search for lower electronic states (5 atoms): 36 s on 8 vCPUs (AMD EPYC).", "ωB97M-V single point of a molecule in the DFT code, with a search for lower electronic states (5 atoms): 77 s on 8 vCPUs (AMD EPYC).", "ωB97M-V single point, with a search for lower electronic states (60 atoms): 61 s on one H200.", "rev-vdW-DF2 single points on 3 structures in the DFT code, with a search for lower electronic states (65 atoms): 212 s on 16 vCPUs (AMD EPYC).", "RPBE single points on 3 structures in the DFT code, with a search for lower electronic states (65 atoms): 255 s on 16 vCPUs (AMD EPYC).", "HSE06-D3(BJ) single points on 3 structures in the DFT code, with a search for lower electronic states (65 atoms): 67 s on one H100.", "ωB97M-V single points on 3 structures in the DFT code, with a search for lower electronic states (65 atoms): 219 s on one H100.", "r²SCAN+rVV10 force constants by finite differences in the DFT code, 4 runs (60 to 65 atoms): 1,098 to 3,039 s each on 16 vCPUs (AMD EPYC 9755, Intel Xeon 6975P-C, Intel Xeon Platinum 8259CL).", "r²SCAN+rVV10 force constants by finite differences in the DFT code (5 atoms): 164 s on 8 vCPUs (AMD EPYC)."]}